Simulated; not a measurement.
{"material": "Ag(001) on AlF₃(11−20) (rhombohedral trifluoride structure)", "family": "metal films on oxides and halides", "design": {"metal": "Ag(001)", "substrate": "AlF3(11-20)"}, "interface": "Ag(001) on AlF₃(11−20) (rhombohedral trifluoride structure)", "metal_structure": "fcc", "model": "A clean film on a clean face, at 0 K. It is strained to a common cell with at least six of its atoms to a layer, and never to a smaller one or a multiple of that, even where the two lattices match, so it usually meets the face at many different sites. The work of adhesion is the work to part them, or twice the metal's surface energy if that is less. The contact angle follows from it by the Young–Dupré equation.", "method": "r²SCAN+rVV10 with PAW at 450 eV, in the DFT code. The learned potential PET-MAD searched for the face's reconstruction and the film's placing, and DFT relaxed the lowest that it found, with the ceramic's lower half held and the film's outer layers rigid. There is no dipole correction. Each material's crystal and surface energy, and an insulator's band edges, were calculated once beforehand, and aren't among this design's timed runs.", "check_against_measurements": {"summary": "The work of adhesion was compared with published wetting, mostly read at second hand (Harding 1970, Ogino 1973, Li 1992, Gladkikh 2015, and others). Nearly all is of liquid drops, whose works were divided by 0.78, the median ratio of the liquids' measured tensions to the calculated surface energies. On 46 pairs, changes were 0.73 J/m² off, against 0.84 for predicting none, but changes of substrate alone were no better than predicting none, and Fe, Co and Ni on silica came out about 1 J/m² too low. So the least change is supported only for a change of metal. A single contact angle, fitted to all pairs, does better, at 0.60. Pairs that reacted in the laboratory were left out, though some are allowed here, such as Ti on MgO. The angle was not scored, and the height and the barrier are unchecked. Three pairs that were found later, on Y₂O₃ and BaTiO₃, were missed by 0.4 to 0.6 J/m², and leave those figures nearly as they are. Only 16 of the listed crystals were compared, so the rest are unchecked, as are films of Sb, Bi and compounds.", "properties": {"work of adhesion": {"bar": "missed, with an error in a change of 0.73 J/m² where at most 0.45 was allowed, and 73% of signs right where 80% were needed", "least_change_taken_as_resolved": "0.8 J/m²"}}, "failed": {"a work of adhesion's change between two substrates": "an error in a change of 0.68 J/m², against a bar of 0.45 and 0.60 for predicting no change"}}, "known_limit": "The work to part is the strained film's, while the metal's surface energy is the unstrained one. The contact angle, the cap on the work of adhesion and any interface energy therefore mix the two, and may be biased where the strain changes the film's area by over 5%, as it does in this cell. The size of that bias wasn't calculated.", "work_of_adhesion_J_per_m2": 0.3, "work_to_part_J_per_m2": 0.3, "work_to_part_before_sides_relax_J_per_m2": 0.31, "work_to_part_by_PET_MAD_J_per_m2": 0.27, "given_back_as_sides_relax_J_per_m2": {"film": 0.0, "ceramic": 0.02}, "contact_angle_degrees": 140, "metal_surface_energy_J_per_m2": 1.29, "ceramic_surface_energy_mean_of_both_faces_J_per_m2": 1.27, "first_layer_above_highest_ceramic_atom_angstrom": 2.52, "first_layer_to_nearest_ceramic_atom": {"Ag–F": {"least_angstrom": 2.61, "mean_angstrom": 3.05, "film_atoms": 9, "film_atoms_near_the_least": 4, "near_means_within_angstrom": 0.35}, "Ag–Al": {"least_angstrom": 4.02, "mean_angstrom": 4.18, "film_atoms": 9, "film_atoms_near_the_least": 8, "near_means_within_angstrom": 0.35}}, "in_the_top_angstrom_of_a_cell_of_the_bare_face": "3 F", "area_angstrom2": 69.3, "film_principal_strains": [-0.0367, -0.038], "angle_as_laid_between_film_shortest_in_plane_bond_and_face_shortest_repeat_degrees": 33.7, "k_mesh": [3, 3, 1], "electron_barrier_with_HSE06_edges_eV": 1.5, "ceramic_HSE06_gap_on_its_mesh_eV": 10.71, "barrier_range_over_the_middle_atoms_eV": 0.23, "barrier_definition": "The bulk's HSE06 conduction edge, lined up on the electrostatic potential at the slab's middle atoms, less the slab's r²SCAN+rVV10 Fermi level. The range is the span of those atoms' line-ups. That span is between single sites of a thin, relaxed slab, and isn't the mean's error. In 173 test designs the innermost atoms alone moved the mean by at most about 0.25 eV.", "bulk_HSE06_and_r2SCAN_edges_seconds_on_16_CPUs": 45, "crystals": ["AlF₃ is indexed in R-3c, with a = 4.802 Å, c = 12.491 Å, as DFT relaxed it. It started from the Crystallography Open Database's entry 1000467, which PET-MAD relaxed first."], "structure_relaxed_by_PET_MAD": {"cell_angstrom": [[-6.65, 4.994, 0.0], [-7.217, -4.994, 0.0], [0.0, 0.0, 29.765]], "elements": ["F", "F", "F", "F", "F", "F", "Al", "Al", "Al", "Al", "F", "F", "F", "F", "F", "F", "F", "F", "F", "F", "F", "F", "Al", "Al", "Al", "Al", "F", "F", "F", "F", "F", "F", "F", "F", "F", "F", "F", "F", "Al", "Al", "Al", "Al", "F", "F", "F", "F", "F", "F", "F", "F", "F", "F", "F", "F", "Al", "Al", "Al", "Al", "F", "F", "F", "F", "F", "F", "Ag", "Ag", "Ag", "Ag", "Ag", "Ag", "Ag", "Ag", "Ag", "Ag", "Ag", "Ag", "Ag", "Ag", "Ag", "Ag", "Ag", "Ag", "Ag", "Ag", "Ag", "Ag", "Ag", "Ag", "Ag", "Ag", "Ag", "Ag", "Ag", "Ag", "Ag", "Ag", "Ag", "Ag", "Ag", "Ag"], "positions_angstrom": [[-3.936, 0.872, 5.5], [-10.87, 0.872, 5.5], [-6.182, 4.122, 5.5], [-6.466, -0.872, 5.5], [-1.734, 0.0, 6.392], [-8.668, 0.0, 6.392], [-6.637, 4.937, 6.85], [-6.921, -0.057, 6.85], [-3.481, 0.057, 6.85], [-10.415, 0.057, 6.85], [-5.201, -0.0, 7.476], [-12.135, -0.0, 7.476], [-7.426, -3.464, 7.646], [-7.142, 1.531, 7.646], [-10.193, -1.53, 7.646], [-3.259, -1.53, 7.646], [-7.367, -1.031, 8.249], [-7.084, 3.963, 8.249], [-3.035, 1.031, 8.248], [-9.968, 1.031, 8.248], [-5.059, 2.497, 8.707], [-5.343, -2.497, 8.707], [-10.549, -2.469, 9.167], [-3.616, -2.469, 9.167], [-7.069, -2.525, 9.167], [-6.786, 2.47, 9.167], [-8.809, -2.497, 9.636], [-8.526, 2.497, 9.636], [-6.526, 0.996, 10.129], [-6.81, -3.998, 10.129], [-10.808, -0.996, 10.129], [-3.874, -0.996, 10.129], [-3.717, 1.544, 10.671], [-10.65, 1.545, 10.671], [-6.404, 3.448, 10.671], [-6.686, -1.545, 10.67], [-1.734, 0.001, 11.129], [-8.663, 0.008, 11.129], [-6.64, 4.968, 11.548], [-6.922, -0.029, 11.552], [-3.476, 0.028, 11.551], [-10.409, 0.027, 11.547], [-5.199, -0.003, 12.058], [-12.133, -0.003, 12.054], [-7.518, -3.526, 12.507], [-7.22, 1.462, 12.523], [-10.091, -1.47, 12.501], [-3.169, -1.465, 12.516], [-7.284, -0.944, 13.139], [-7.005, 4.065, 13.136], [-3.115, 0.943, 13.136], [-10.046, 0.931, 13.131], [-5.053, 2.497, 13.29], [-5.341, -2.503, 13.294], [-10.544, -2.448, 13.868], [-3.613, -2.47, 13.869], [-7.068, -2.544, 13.872], [-6.78, 2.476, 13.87], [-8.809, -2.503, 14.399], [-8.523, 2.486, 14.386], [-10.995, -1.644, 15.264], [-4.074, -1.745, 15.304], [-6.308, 1.816, 15.332], [-6.616, -3.312, 15.288], [-9.299, 1.212, 17.918], [-11.52, 2.887, 17.865], [-13.208, 0.66, 17.866], [-14.872, -1.558, 17.92], [-13.759, 4.532, 17.918], [-15.419, 2.331, 17.903], [-17.061, 0.117, 17.908], [-10.98, -0.996, 17.858], [-19.301, 1.756, 17.87], [-7.36, 1.494, 20.052], [-9.591, 3.155, 20.05], [-11.26, 0.938, 20.014], [-12.915, -1.274, 20.017], [-11.798, 4.822, 20.027], [-13.46, 2.604, 20.031], [-15.134, 0.393, 20.05], [-15.697, 4.263, 20.05], [-17.368, 2.053, 20.028], [-9.306, 1.218, 22.227], [-11.522, 2.882, 22.227], [-13.189, 0.663, 22.227], [-14.856, -1.557, 22.227], [-13.739, 4.547, 22.227], [-15.406, 2.328, 22.227], [-17.073, 0.108, 22.227], [-10.973, -1.002, 22.227], [-19.29, 1.773, 22.227], [-7.364, 1.495, 24.265], [-9.58, 3.16, 24.265], [-11.248, 0.94, 24.265], [-12.914, -1.279, 24.265], [-11.797, 4.825, 24.265], [-13.464, 2.605, 24.265], [-15.131, 0.385, 24.265], [-15.681, 4.27, 24.265], [-17.348, 2.05, 24.265]]}, "structure_relaxed_by_DFT": {"cell_angstrom": [[-6.65, 4.994, 0.0], [-7.217, -4.994, 0.0], [0.0, 0.0, 29.765]], "elements": ["F", "F", "F", "F", "F", "F", "Al", "Al", "Al", "Al", "F", "F", "F", "F", "F", "F", "F", "F", "F", "F", "F", "F", "Al", "Al", "Al", "Al", "F", "F", "F", "F", "F", "F", "F", "F", "F", "F", "F", "F", "Al", "Al", "Al", "Al", "F", "F", "F", "F", "F", "F", "F", "F", "F", "F", "F", "F", "Al", "Al", "Al", "Al", "F", "F", "F", "F", "F", "F", "Ag", "Ag", "Ag", "Ag", "Ag", "Ag", "Ag", "Ag", "Ag", "Ag", "Ag", "Ag", "Ag", "Ag", "Ag", "Ag", "Ag", "Ag", "Ag", "Ag", "Ag", "Ag", "Ag", "Ag", "Ag", "Ag", "Ag", "Ag", "Ag", "Ag", "Ag", "Ag", "Ag", "Ag", "Ag", "Ag"], "positions_angstrom": [[-3.936, 0.872, 5.5], [-10.87, 0.872, 5.5], [-6.182, 4.122, 5.5], [-6.466, -0.872, 5.5], [-1.734, 0.0, 6.392], [-8.668, 0.0, 6.392], [-6.637, 4.937, 6.85], [-6.921, -0.057, 6.85], [-3.481, 0.057, 6.85], [-10.415, 0.057, 6.85], [-5.201, -0.0, 7.476], [-12.135, -0.0, 7.476], [-7.426, -3.464, 7.646], [-7.142, 1.531, 7.646], [-10.193, -1.53, 7.646], [-3.259, -1.53, 7.646], [-7.367, -1.031, 8.249], [-7.084, 3.963, 8.249], [-3.035, 1.031, 8.248], [-9.968, 1.031, 8.248], [-5.059, 2.497, 8.707], [-5.343, -2.497, 8.707], [-10.549, -2.469, 9.167], [-3.616, -2.469, 9.167], [-7.069, -2.525, 9.167], [-6.786, 2.47, 9.167], [-8.809, -2.497, 9.636], [-8.526, 2.497, 9.636], [-6.526, 0.996, 10.129], [-6.81, -3.998, 10.129], [-10.808, -0.996, 10.129], [-3.874, -0.996, 10.129], [-3.712, 1.525, 10.636], [-10.645, 1.527, 10.636], [-6.405, 3.468, 10.636], [-6.688, -1.527, 10.636], [-1.733, -0.001, 11.108], [-8.665, 0.003, 11.105], [-6.645, 4.963, 11.581], [-6.929, -0.035, 11.581], [-3.469, 0.031, 11.582], [-10.402, 0.032, 11.579], [-5.199, -0.003, 12.034], [-12.132, -0.001, 12.033], [-7.517, -3.524, 12.495], [-7.23, 1.463, 12.499], [-10.093, -1.472, 12.484], [-3.168, -1.468, 12.499], [-7.288, -0.979, 13.104], [-7.002, 4.02, 13.102], [-3.109, 0.976, 13.104], [-10.045, 0.973, 13.101], [-5.055, 2.489, 13.291], [-5.341, -2.496, 13.317], [-10.548, -2.425, 13.893], [-3.611, -2.434, 13.905], [-7.07, -2.568, 13.906], [-6.78, 2.433, 13.898], [-8.812, -2.496, 14.396], [-8.52, 2.49, 14.386], [-11.013, -1.404, 15.122], [-4.067, -1.466, 15.174], [-6.307, 1.491, 15.179], [-6.619, -3.577, 15.148], [-9.309, 1.222, 17.694], [-11.532, 2.885, 17.71], [-13.209, 0.657, 17.698], [-14.874, -1.549, 17.702], [-13.761, 4.539, 17.688], [-15.418, 2.333, 17.703], [-17.071, 0.127, 17.683], [-10.974, -0.987, 17.703], [-19.298, 1.776, 17.714], [-7.375, 1.499, 19.841], [-9.594, 3.164, 19.838], [-11.258, 0.942, 19.828], [-12.927, -1.272, 19.83], [-11.809, 4.828, 19.828], [-13.471, 2.608, 19.835], [-15.145, 0.392, 19.842], [-15.69, 4.272, 19.842], [-17.364, 2.055, 19.832], [-9.31, 1.221, 22.0], [-11.527, 2.886, 22.0], [-13.194, 0.666, 22.0], [-14.861, -1.553, 22.0], [-13.744, 4.551, 22.0], [-15.411, 2.331, 22.0], [-17.078, 0.112, 22.0], [-10.977, -0.998, 22.0], [-19.294, 1.776, 22.0], [-7.368, 1.499, 24.037], [-9.585, 3.164, 24.037], [-11.252, 0.944, 24.037], [-12.919, -1.276, 24.037], [-11.802, 4.828, 24.037], [-13.469, 2.609, 24.037], [-15.136, 0.389, 24.037], [-15.685, 4.273, 24.037], [-17.352, 2.054, 24.037]]}, "run_times": ["search of a film's placings with PET-MAD (100 atoms): 45 s on 16 vCPUs (AMD EPYC).", "r²SCAN+rVV10 relaxation of a slab, 5 runs (36 to 100 atoms): 36 to 478 s each on 16 vCPUs (AMD EPYC, Intel Xeon).", "r²SCAN+rVV10 levels of a slab (100 atoms): 71 s on 16 vCPUs (AMD EPYC)."]}